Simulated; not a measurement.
{"layers_of": "C6H6", "formula": "C6H6", "series": "Only the coverage changes.", "abbreviations": {"C6H6": "benzene, C6H6"}, "face": "Al₃Ti(110)", "about": "Part of a network of reactions for the thermal atomic layer deposition of Al3Ti on itself. The slab was cut from the crystal at rev-vdW-DF2's lattice (a = 3.833, c = 8.610 Å), and is 8.1 Å thick, with its lowest 57% of atoms held and Al outermost. In rev-vdW-DF2 it had the lowest surface energy of 23 endings of 9 low-index faces that aren't polar, each in its smallest cell, at chemical potentials midway between those of the film's equilibria with its two neighbouring solids. In rev-vdW-DF2's tests of this slab with Cl, CO and an adatom, a finer k-mesh than the energies' moved an energy of adsorption by up to 0.03 eV (1.9%), a wider cell (where the site was the same) by 0.007 eV (0.5%), and more held layers by 0.07 eV (4.5%), where the percentages are of those energies' mean size.", "method": "Plane-wave PAW DFT in our DFT code. rev-vdW-DF2 made the structures and vibrations, from starts that learned potentials proposed, and r²SCAN+rVV10, optB88-vdW and RPBE are single points on those structures. optB88-vdW is close kin to rev-vdW-DF2, so their agreement shows little. RPBE has no dispersion, so it binds large fragments too weakly, to the slab and to each other. A star marks what is adsorbed. Energies are electronic, with no zero-point energy unless they say so. PET-MAD ran with D3 dispersion. The slab is Al66Ti18, with its lowest 48 atoms held, in a cell of 1.40 nm² by 27.5 Å, with a dipole correction. Its k-mesh is 2×2 shifted for structures and 3×3 shifted for energies, which are extrapolated from a Gaussian smearing of 0.2 eV. Each energy had a search for lower electronic states. rev-vdW-DF2's also tested for a magnet, and the other methods have spin only where it found one. Each layer is the lowest that was found with every copy whole and touching the slab, and with no atom of the slab over about 1.8 Å from its site. It has to repeat with the cell, so an order that doesn't fit is missed. Copies may not come within bonding distance, of about 1.25 single bonds, except by metal, Si or B atoms, or as bare P. Nothing here tests a layer against breaking up, or against a compound of the film. The cell holds only a few copies, and some counts can't pack evenly in it. So where the binding jumps, and by how much, depends on the cell as well as on the ligand. ", "known_errors": ["Against 9 binding energies of H, O and small molecules on Ru, Rh and Ir, derived from measurements, the mean absolute error was 0.33 eV (29% of the mean size) in rev-vdW-DF2, 0.49 (43%) in r²SCAN+rVV10, 0.33 (29%) in optB88-vdW and 0.29 (25%) in RPBE. In rev-vdW-DF2, all of them were too strong. RPBE's error is mostly that of NH₃ and two alkanes, which it binds too weakly or not at all. In rev-vdW-DF2, 7 differences between them of over 0.2 eV (0.61 on average) were 25% off, and 100% had the right sign. So rev-vdW-DF2 missed our pass mark (0.2 eV and 25%, with differences under 50% off and 85% right in sign). Trends between faces are barely tested. No measured case had a halogen, a precursor or a large ligand, or was on Mo or a compound.", "Against the 7 densest layers seen in vacuum on Ru and Rh, the mean absolute error was 0.10 of a layer (17% of the mean size) in rev-vdW-DF2, 0.14 (23%) in r²SCAN+rVV10, 0.10 (17%) in optB88-vdW and 0.08 (14%) in RPBE. Ours end where one more molecule binds by under 30 kT, partly at assumed temperatures, and Cl's and Br's were 56% and 31% too dense in rev-vdW-DF2, though slow sticking may limit the measured ones. Against 2 measured falls of binding with coverage on Ru, the mean absolute error was 0.18 eV (41% of the mean size) in rev-vdW-DF2, 0.15 (34%) in r²SCAN+rVV10, 0.18 (40%) in optB88-vdW and 0.07 (16%) in RPBE. So rev-vdW-DF2 met our pass mark (20% in the layers, and 0.2 eV and 50% in the falls). No measured case was of a large ligand, or on Mo or a compound.", "For 42 random fragments and faces, a search twice as long from another seed differed by 0.010 eV a copy on average over 216 counts (4% of their mean change with coverage), and 0.24 at worst, where no atom of the slab had moved by over 0.8 Å. Where one had, it was 0.037 eV a copy on average over 69 counts (11% of their mean change with coverage), and 0.23 at worst.", "In 54 random cases with no spin in the narrower cells, VASP's r²SCAN+rVV10 gave the changes in a copy's mean energy with coverage within 0.011 eV of this program's on average (2.4% of their mean size), and 0.05 eV at worst."], "search": "At each count the learned potential PET-MAD began 64 to 96 relaxations, of ordered and random arrangements and of changes to the lowest. Another learned potential also ranked the lowest, with short anneals. DFT relaxed up to 5 of each count, and a lower one may exist.", "reaction": "C6H6(g) → C6H6*", "how_to_read": "A further copy's energy is the mean for those added since the row before. Structures have z from the clean slab's highest atom, and leave out H. Distances between copies leave out H.", "clean_face_in_rev-vdW-DF2": {"sides_Å": [[10.84, 0.0], [-2.71, 12.91]], "repeats_of_its_smallest_cell": 6, "work_function_eV": 4.3, "highest_atoms_Å": "Ti 2.71 0.00 -1.28; Ti 8.13 0.00 -1.28; Ti 5.42 4.30 -1.28; Ti 0.00 4.30 -1.28; Ti 2.71 8.61 -1.28; Ti 8.13 8.61 -1.28; Al 5.42 0.00 -1.10; Al 0.00 0.00 -1.10; Al 8.13 4.30 -1.10; Al 2.71 4.30 -1.10; Al 5.42 8.61 -1.10; Al 0.00 8.61 -1.10; Al 4.06 2.15 0.00; Al 9.49 2.15 0.00; Al 6.78 6.46 0.00; Al 1.36 6.46 0.00; Al 4.07 10.76 0.00; Al -1.36 10.76 0.00; Al 6.78 2.15 0.00; Al 1.35 2.15 0.00; Al -1.36 6.46 0.00; Al 4.07 6.46 0.00; Al 6.78 10.76 0.00; Al 1.36 10.76 0.00"}, "layers": [{"copies": 1, "per_nm²": 0.7, "each_further_copy_eV": {"rev-vdW-DF2": -0.51, "r²SCAN+rVV10": -0.52, "optB88-vdW": -0.59, "RPBE": 0.19, "range": "0.78 eV, 172% of their mean size (0.08 eV without RPBE)", "signs": "differ, but only by RPBE's"}, "in_rev-vdW-DF2": {"copies_by_their_bonds": {"no bond to the slab": 1}, "mean_bader_charge_e": -0.04, "work_function_eV": 4.0, "largest_move_of_a_slab_atom_Å": 0.01, "structure_Å": "C 9.44 2.33 3.07; C 9.20 0.96 3.17; C 7.90 0.47 3.19; C 6.82 1.36 3.11; C 7.05 2.74 3.02; C 8.36 3.22 3.01"}}, {"copies": 2, "per_nm²": 1.4, "each_further_copy_eV": {"rev-vdW-DF2": -0.5, "r²SCAN+rVV10": -0.5, "optB88-vdW": -0.61, "RPBE": 0.22, "range": "0.83 eV, 181% of their mean size (0.11 eV without RPBE)", "signs": "differ, but only by RPBE's"}, "mean_of_all_copies_eV": {"rev-vdW-DF2": -0.51, "r²SCAN+rVV10": -0.51, "optB88-vdW": -0.6, "RPBE": 0.21}, "in_rev-vdW-DF2": {"copies_by_their_bonds": {"no bond to the slab": 2}, "to_the_nearest_other_copy_Å": "4.67", "mean_bader_charge_e": -0.05, "work_function_eV": 3.85, "largest_move_of_a_slab_atom_Å": 0.01, "structure_Å": "C 4.01 1.27 3.16; C 2.90 0.42 3.22; C 1.61 0.95 3.20; C 1.43 2.34 3.13; C 2.54 3.19 3.07; C 3.83 2.65 3.08; C 7.07 7.64 3.22; C 8.37 8.16 3.23; C 9.47 7.31 3.15; C 9.28 5.92 3.07; C 7.98 5.40 3.07; C 6.88 6.26 3.13"}}, {"copies": 3, "per_nm²": 2.1, "each_further_copy_eV": {"rev-vdW-DF2": -0.49, "r²SCAN+rVV10": -0.48, "optB88-vdW": -0.63, "RPBE": 0.25, "range": "0.88 eV, 190% of their mean size (0.15 eV without RPBE)", "signs": "differ, but only by RPBE's"}, "mean_of_all_copies_eV": {"rev-vdW-DF2": -0.5, "r²SCAN+rVV10": -0.5, "optB88-vdW": -0.61, "RPBE": 0.22}, "in_rev-vdW-DF2": {"copies_by_their_bonds": {"no bond to the slab": 3}, "to_the_nearest_other_copy_Å": "3.75 to 4.02", "mean_bader_charge_e": -0.06, "work_function_eV": 3.83, "largest_move_of_a_slab_atom_Å": 0.02, "structure_Å": "C 3.86 10.75 3.19; C 4.55 11.92 3.51; C 5.94 11.90 3.64; C 6.64 10.71 3.45; C 5.96 9.53 3.13; C 4.57 9.55 3.00; C 2.08 0.45 3.27; C 1.16 1.48 3.07; C 1.60 2.81 2.97; C 2.96 3.10 3.07; C 3.88 2.06 3.26; C 3.44 0.74 3.36; C 0.14 8.35 3.17; C 1.06 7.49 3.76; C 0.66 6.22 4.19; C -0.67 5.82 4.03; C -1.59 6.68 3.43; C -1.19 7.95 3.00"}}, {"copies": 6, "per_nm²": 4.3, "mean_of_all_copies_eV": {"rev-vdW-DF2": 1.21, "r²SCAN+rVV10": 1.28, "optB88-vdW": 1.08, "RPBE": 2.42}, "in_rev-vdW-DF2": {"copies_by_their_bonds": {"C to 1 Al (×2)": 6}, "bonds_to_the_slab_Å": {"C–Al": "1.99 to 2.02"}, "to_the_nearest_other_copy_Å": "3.07 to 3.38", "mean_bader_charge_e": -1.31, "work_function_eV": 4.43, "largest_move_of_a_slab_atom_Å": 1.41, "structure_Å": "C 3.14 1.52 1.54; C 4.11 1.02 2.57; C 3.75 0.98 3.88; C 2.44 1.44 4.30; C 1.71 2.24 3.49; C 2.25 2.63 2.15; C 8.57 1.52 1.54; C 9.54 1.02 2.57; C 9.17 0.98 3.87; C 7.86 1.44 4.29; C 7.13 2.24 3.49; C 7.68 2.63 2.15; C 1.98 6.47 2.06; C 1.48 5.81 3.31; C 2.19 5.98 4.45; C 3.40 6.79 4.43; C 4.06 6.99 3.27; C 3.51 6.35 2.03; C 7.40 6.47 2.06; C 6.90 5.80 3.31; C 7.61 5.98 4.45; C 8.82 6.78 4.44; C 9.48 6.99 3.27; C 8.93 6.35 2.03; C 1.92 10.61 2.00; C 1.35 9.90 3.19; C 2.01 10.03 4.37; C 3.22 10.83 4.44; C 3.94 11.10 3.32; C 3.45 10.52 2.02; C 7.34 10.61 2.00; C 6.78 9.90 3.19; C 7.43 10.03 4.37; C 8.64 10.83 4.44; C 9.36 11.10 3.32; C 8.87 10.52 2.02"}}], "denser_layers": "The search stopped once further copies bound over 3.5 eV more weakly than a lone one on PET-MAD. Beyond 3 in the cell further copies are unbound against C6H6(g) in every method, so those rows are forced packings. A real layer may saturate well before that, or take up more by rebuilding the face further.", "lower_structures": ["In rev-vdW-DF2, with 6 in the cell, a start in which a copy rose out of contact with the slab ended 3.78 eV a cell lower, so that layer is at best metastable."], "whether_the_methods_agree_on_further_copies": {"margin_eV": 0.05, "on_each_member's_sign": {"agree": 0, "disagree": 3}, "on_each_pair's_order": {"agree": 0, "disagree": 0, "too_close_to_tell": 3}}, "doubts": ["Some of these results are doubtful; see the notes after them."], "notes_on_the_results": {"doubts": ["The layer of 4 has no energy. In DFT a copy rose out of contact with the slab.", "The layer of 5 has no energy. In DFT a copy rose out of contact with the slab.", "With 6 in the cell, atoms of the slab move by up to 1.4 Å, which the listed structures don't show. So those energies include a lifting of atoms or a rebuilding of the face, which wasn't searched for itself. They can lie several eV a cell above the lowest, so no further copy's energy is listed between such a row and the next."]}, "run_times": ["a search for a fragment's layers with the learned potential PET-MAD (156 atoms): 3,633 s on 16 vCPUs (AMD EPYC).", "anneals by molecular dynamics, and relaxations with a learned potential, and not DFT, 6 runs (96 to 156 atoms): 43 to 109 s each on one shared H100.", "relaxations with a learned potential, and not DFT, 6 runs (96 to 156 atoms): 2 to 5 s each on one shared H100.", "rev-vdW-DF2 relaxation of a slab in our DFT code, 25 runs (84 to 156 atoms): 22 to 411 s each on 16 vCPUs (AMD EPYC).", "rev-vdW-DF2 single point on a slab in our DFT code, with a search for lower electronic states, 6 runs (84 to 156 atoms): 15 to 291 s each on 16 vCPUs (AMD EPYC).", "r²SCAN+rVV10 single point on a slab in our DFT code, with a search for lower electronic states, 5 runs (84 to 156 atoms): 85 to 172 s each on 16 vCPUs (AMD EPYC).", "optB88-vdW single point on a slab in our DFT code, with a search for lower electronic states, 5 runs (84 to 156 atoms): 29 to 63 s each on 16 vCPUs (AMD EPYC).", "RPBE single point on a slab in our DFT code, with a search for lower electronic states, 5 runs (84 to 156 atoms): 21 to 47 s each on 16 vCPUs (AMD EPYC)."]}